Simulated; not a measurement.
{"formula": "Y5Cu", "space_group": "C2/m", "property": "orbital make-up of the electronic states", "method": {"name": "r²SCAN, with Löwdin's projections of the states", "program": "our DFT code", "known_error": "In our tests on 61 crystals, our DFT code and VASP agreed within 0.05 eV on a centre and 1 point on a share nine times in ten, but another choice of orbitals often changes a share by 10 to 60% of itself, and typically moves a centre by 0.1 eV, or by 0.3 for an early metal's d and 0.7 for a metal's p."}, "notes": ["Our DFT code projects the states on free atoms' orbitals, made orthogonal by Löwdin's method, and our own script averages over energy, so counts and shares are approximate.", "A shell's centre is the mean energy of the middle 80% of its filled states, over all its element's atoms, and its marks are the means around their 10% and 90% points. Its count includes its share of the bonds, so a formally empty shell has one too.", "Energies are from the Fermi level, and states are counted down to −12 eV, or −17 for Y 4d. A shell may have gaps between its marks, so its centre is a mean and needn't be a level. Weight in a distant band can pull a mark far out, and the centre too.", "Densities of states are of both spins, and are converged to about 5%, except beside narrow peaks and in dips. Those at the Fermi level are averaged over about 0.1 eV, so beside a steep edge they take in its tail.", "The rest of the states lies in shells that aren't named, such as most elements' outer s, or in no orbital, as between the atoms. Most metals' empty p shells aren't projected on, so their neighbours' counts and shares take in part of that weight.", "The d shell of Y is wide enough to take in part of the neighbours' states, so its weight in the filled states and at the Fermi level can be too high."], "caution": "The crystal's structure or ground state is in some doubt; see the notes after the results.", "structure": {"cell": {"a": 12.274, "b": 3.611, "c": 8.582, "beta": 112.52}, "sites": [["Y", "2a", 0, 0, 0], ["Y", "4i", 0.3305, 0, 0.2087], ["Y", "4i", 0.3683, 0, 0.6307], ["Cu", "2c", 0, 0, 0.5]], "relaxed_in": "r²SCAN", "starting_structure": "a calculated one from the Alexandria database"}, "values": {"filled_shells": {"Y 4d": {"electrons_per_atom": 2.1, "centre_eV": -1.07, "lower_mark_eV": -2.8, "upper_mark_eV": -0.2}, "Cu 3d": {"electrons_per_atom": 9.7, "centre_eV": -3.09, "lower_mark_eV": -3.3, "upper_mark_eV": -2.7}}, "states_at_the_fermi_level_per_eV_per_atom": 0.88, "mean_states_per_eV_per_atom_in_ranges_from_the_fermi_level": {"−1.5 to 0 eV": 1.0, "−0.3 to 0 eV": 1.08, "0 to 0.3 eV": 1.0, "0 to 1.5 eV": 1.19}, "shares_at_the_fermi_level_percent": {"Y 4d": 83, "Cu 3d": 3, "the rest": 14}, "states_at_the_fermi_level_per_eV_per_atom_of_its_element": {"Y 4d": 0.88, "Cu 3d": 0.16}}, "ground_state": {"method": "r²SCAN", "program": "our DFT code", "energy_above_hull_meV_per_atom": 67, "magnetic_order": "antiferromagnetic"}, "notes_on_the_results": {"notes": ["Within 1.5 eV of the Fermi level the density of states, per eV and atom and averaged over about 0.1 eV, is highest (1.49) at +1.10 eV. Within 1.5 eV of the Fermi level it is lowest (0.80) at the lower end of that range.", "The remaining notes are on the crystal's structure and ground state.", "DFT often gives a metal weak moments that the real one lacks, so this one's may not be real.", "In its magnetic order, a distortion shifts atoms by up to 0.03 Å, which is averaged out in the structure that is given."]}, "run_times": {"this_property": ["Our DFT code, r²SCAN single point with density of states, with its SCF unconverged (24 atoms, 10×10×10 k-mesh, 19×19×19 k-mesh for the density of states, spin-polarised): 4.5 h on 32 vCPUs (AMD EPYC).", "Our DFT code, r²SCAN single point with density of states, out of memory (24 atoms, 10×10×10 k-mesh, 19×19×19 k-mesh for the density of states, spin-polarised): 5 s on 32 vCPUs (AMD EPYC).", "Our DFT code, r²SCAN single point with density of states, 2 runs (24 atoms, 10×10×10 k-mesh, 19×19×19 k-mesh for the density of states, spin-polarised): 2.6 to 8.8 h each on 32 vCPUs.", "Together these used 509 vCPU-hours."]}}